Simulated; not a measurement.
{"formula": "Na3MnTi2S6", "space_group": "P-1", "property": "altermagnetism and spin splitting", "method": {"name": "r²SCAN", "program": "dft", "known_error": "Its classing of a given order agreed with a second analysis for all 137 antiferromagnets in our tests, so it is as sure as the calculated order and structure."}, "notes": ["The remaining notes are on the crystal's structure and ground state.", "r²SCAN can choose the wrong magnetic order, or give one to a crystal that really has none."], "caution": "The crystal's structure or ground state is in some doubt; see the notes after the results.", "structure": {"cell": {"a": 6.281, "b": 6.283, "c": 6.872, "alpha": 81.47, "beta": 72.14, "gamma": 60.44}, "sites": [["Na", "1a", 0, 0, 0], ["Na", "2i", 0.3467, 0.3224, 0.9976], ["Mn", "1f", 0.5, 0, 0.5], ["Ti", "2i", 0.1559, 0.6538, 0.4996], ["S", "2i", 0.0814, 0.345, 0.7214], ["S", "2i", 0.2237, 0.0031, 0.2943], ["S", "2i", 0.4335, 0.6557, 0.706]], "relaxed_in": "r²SCAN", "starting_structure": "a calculated one from the Alexandria database"}, "values": {"is_altermagnet": false, "largest_spin_moment_within_a_sphere_μB": 4.27}, "ground_state": {"method": "r²SCAN", "program": "dft", "energy_above_hull_meV_per_atom": 0, "magnetic_order": "antiferromagnetic"}, "notes_on_the_results": {"notes": ["In the calculated order, spins are parallel out to 3.58 Å, and opposed in all of the Mn–Ti pairs at 3.75 Å and in all of the Ti–Ti pairs at 3.77 Å. The real crystal's pattern can be another.", "It isn't an altermagnet, since a translation takes one spin's atoms to the other's, which makes the two spins' bands the same at every k-point. None of the orders that were searched is one.", "The remaining notes are on the crystal's structure and ground state.", "The crystal's relaxation began in space group C2/m with 12 atoms in the primitive cell, and didn't keep that symmetry.", "Without a U, the gap in r²SCAN of a compound with moments on an open d shell can be several times too narrow."]}}